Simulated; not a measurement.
{"title": "Ligand's swap with surface hydrogen, on Si(100)-(2×1), with one H on each dimer atom: HfCp(NMe₂)₃ swaps NMe₂ for the hydrogen of Si–H", "sort": "ligand's swap with surface hydrogen", "process": "Steps of this sort occur in area-selective deposition. These molecules and this surface are one of many combinations that were calculated for comparison, and need not be a working process.", "equation": "Si–H* + HfCp(NMe₂)₃ → Si–NMe₂* + HfH(C₅H₅)(NMe₂)₂", "notation": "A star marks what is bound to the surface. Cp is cyclopentadienyl and NMe₂ is dimethylamido.", "surface": "Si(100)-(2×1), with one H on each dimer atom", "molecules": ["HfCp(NMe₂)₃, (cyclopentadienyl)tris(dimethylamido)hafnium"], "series": [{"series": "on Si(100)-(2×1), with one H on each dimer atom: M(C₅H₅)(NMe₂)₃ swaps NMe₂ for the hydrogen of Si–H", "what_changes": "the central atom M", "here": "Hf"}, {"series": "on Si(100)-(2×1), with one H on each dimer atom: a precursor of Hf swaps NMe₂ for the hydrogen of Si–H", "what_changes": "the rest of the precursor", "here": "HfCp(NMe₂)₃"}], "method": {"slab": "The slab was cut from the bulk crystal, with 7 atomic layers and an H-capped back. The lowest 2 layers and their H are held. The cell has r²SCAN+rVV10's own lattice constants. This is the flat monohydride, whereas a wafer that was last cleaned in HF is rougher and richer in H. For this record DFT relaxed all but the 32 held atoms of the slab's 80 (Si₅₆H₂₄), in a periodic cell of 10.87 by 10.87 Å at 90° (1.18 nm²) that is 30 Å high.", "dft": "Plane-wave PAW DFT in our DFT code, with a cutoff of 510 eV (around which the plane waves fade out), a 2×2 mesh of k-points shifted from Γ by 0.5 and 0.5 of a step, Gaussian smearing of 0.01 eV and a dipole correction. Each gas is one molecule in a box, at the same cutoff. Structures were converged on r²SCAN+rVV10's own forces, to 0.03 eV/Å unless a doubt says otherwise, by our optimiser, in which a learned potential only chooses the next point. Each energy is then a single point with a search for lower electronic states, magnetic ones included. The values in HSE06-D3(BJ), rev-vdW-DF2, RPBE and ωB97M-V are such single points on r²SCAN+rVV10's structures, and not those methods' own minima or saddles. RPBE has no dispersion term, so can put a state that dispersion binds, as it does a large adsorbed molecule, far too high.", "search": "Paths were searched with the potential PET-MAD (PET-MAD-S 1.6, learned from r²SCAN without spin), with D3(BJ) added. From 2 choices of reacting atoms it relaxed 224 poses with the bonds half made, tried to climb from 32 of them to saddles, and drove the bonds from 20 other starts, and found 4 paths, repeats included. A second learned potential made 89 further searches for saddles and relaxed 200 poses of the adsorbed gas. 2 of the lowest paths were then tried in DFT. The record gives one that runs downhill from the gas if there is one, and otherwise the lowest, preferring those without side reactions. Each saddle has a negative curvature in DFT, and was followed down on both sides. A lower path, or another reaction altogether, may exist. Any barrier between the gas and the path's start wasn't searched for in DFT.", "warnings": "The optimiser's points go through the program's interface for dynamics, which can warn of a trajectory's energy whenever the search jumps to an unrelated structure. A real change of electronic state at a given structure shows against its single point, and is then listed as a doubt."}, "known_errors": ["This sort of step hasn't been checked against measurements. Where 17 of our saddles' energies from the gas were set against experiments, mostly for small molecules on silicon and metals, r²SCAN+rVV10 was off by 0.38 eV on average (70% of their mean size), and too low in 16. On the same structures the error was 0.30 eV (55%) in rev-vdW-DF2, 0.28 eV (51%) in RPBE.", "In 97 random steps of this kind, searched with one potential, a second search with twice the tries found a path more than 0.1 eV lower, or one with no barrier, in 16, where barriers averaged 0.9 eV. Three slower ones hadn't ended, and neither search can find a mechanism that wasn't among its routes.", "On our structures, mostly of non-metals, VASP's single points repeated 133 of r²SCAN+rVV10's barriers to 0.008 eV on average (1% of their mean size), and 159 reaction energies to 0.012 eV (1%). A finer k-mesh moved such values by under 0.01 eV on average (under 1%), and by 0.17 eV at most.", "Energies are electronic ones, extrapolated to no smearing, with no zero-point, thermal or entropy terms and no spin–orbit coupling. They hold for this slab and coverage, and the slab's size wasn't varied for this case."], "doubts": ["Some of these results are doubtful; see the notes after them."], "reacting_bonds": {"site_and_mechanism": "at a SiH bonded to three Si", "bonds_to_form": ["Si55–N102", "Hf81–H79"], "bonds_to_break": ["Si55–H79"], "bonds_free_to_break_or_stay": ["Hf81–N102"]}, "outcome": "Two saddles were found on the path.", "values": [{"quantity": "barrier", "definition": "The energy of saddle 1 less that of the adsorbed complex. It's the path's largest rise from a minimum to a later saddle. The path itself starts 0.08 eV above the latter, and no barrier between those two was calculated.", "eV": null}, {"quantity": "saddle's energy from the gas", "definition": "The energy of saddle 1 less that of the reactants apart. It's negative where the saddle lies below the gas's level.", "eV": null}, {"quantity": "reverse barrier", "definition": "The energy of saddle 1 less that of the path's end. It's the largest such rise on the way back from the path's end.", "eV": null}, {"quantity": "largest rise", "definition": "Each method's own largest rise from one state to a later one, between the reactants and the products, among the states that it calculated. In r²SCAN+rVV10 it's from the adsorbed complex to saddle 1.", "eV": null}, {"quantity": "adsorption energy", "definition": "The energy of the adsorbed complex less that of the reactants apart. It's negative where the gas binds, before it reacts. Only places near the reacting sites were searched.", "eV": {"r²SCAN+rVV10": -0.66, "HSE06-D3(BJ)": -0.81, "rev-vdW-DF2": -0.64, "RPBE": 0.53, "ωB97M-V": -0.81}, "agreement": "The slab's 4 methods with dispersion agree on the sign, and span 0.17 eV, or 26% of r²SCAN+rVV10's value. RPBE, without dispersion, has the opposite sign to r²SCAN+rVV10."}, {"quantity": "reaction energy", "definition": "The energy of the products apart less that of the reactants apart. It's negative where the step releases energy. The surface after was relaxed from this path's end, and may not be in its lowest form.", "eV": {"r²SCAN+rVV10": 0.35, "HSE06-D3(BJ)": 0.26, "rev-vdW-DF2": 0.33, "RPBE": 0.57, "ωB97M-V": 0.24}, "agreement": "The slab's 4 methods with dispersion agree on the sign, and span 0.11 eV, or 31% of r²SCAN+rVV10's value. RPBE, without dispersion, has the same sign as r²SCAN+rVV10."}, {"quantity": "reaction energy before anything leaves", "definition": "The energy of the path's end less that of the reactants apart.", "eV": {"r²SCAN+rVV10": -0.25, "HSE06-D3(BJ)": -0.47, "rev-vdW-DF2": -0.24, "RPBE": 1.23, "ωB97M-V": -0.51}, "agreement": "The slab's 4 methods with dispersion agree on the sign, and span 0.27 eV, or 108% of r²SCAN+rVV10's value. RPBE, without dispersion, has the opposite sign to r²SCAN+rVV10."}, {"quantity": "desorption energy of what leaves", "definition": "The energy of the products apart less that of the path's end. It includes the surface's relaxation afterwards, and no barrier to it was searched for.", "eV": {"r²SCAN+rVV10": 0.6, "HSE06-D3(BJ)": 0.73, "rev-vdW-DF2": 0.57, "RPBE": -0.66, "ωB97M-V": 0.75}, "agreement": "The slab's 4 methods with dispersion agree on the sign, and span 0.18 eV, or 30% of r²SCAN+rVV10's value. RPBE, without dispersion, has the opposite sign to r²SCAN+rVV10."}], "notes": ["A separate search over sites and conformers found no product of this equation alone that lies more than 0.05 eV below this path's.", "No rate is given, since the barrier or the vibrations that were calculated don't support one."], "states": {"about": "All of these are r²SCAN+rVV10's, unless a key names another method. An atom's number is its place in the cell, and a bonded neighbour is any atom within about 1.3 times the sum of the covalent radii, which at a saddle can be a mere contact. Energies count from the surface before the step, with any arriving gas far away. An imaginary wavenumber is from DFT's curvature along a direction that the optimiser's model gave, so its size is a lower limit. Stiff vibrations are the harmonic ones above 1300 cm⁻¹, of the atoms around the reacting bonds alone. Bader's charges are left out where their basins were doubtful, and on a slab with covalent bonds between like atoms, where their signs can mislead. Löwdin's are on another scale, and are too positive by the electrons that their orbitals miss, as their mean shows. A slab's gap and edges are those of the whole thin slab at its k-points, surface states and underside included, so they aren't the material's own. Those points omit Γ, so they can overstate even the slab's gap, and serve only to compare states. Where a molecule has no bound empty level, its LUMO is a state of its box. The dipole is the whole cell's, and is positive where its positive end is on top.", "in_order": [{"state": "the surface before the step", "is": "a minimum", "lengths_Å": {"Si55–H79": 1.49}, "stiff_vibrations_per_cm": [2154, 2161], "bonded_neighbours_Å": {"Si55": "H79 1.49, Si42 2.36, Si47 2.36, Si54 2.41", "H79": "Si55 1.49"}, "loewdin_charges_e": {"Si55": 0.15, "H79": -0.04, "mean of all atoms": 0.04}, "gap_eV": {"r²SCAN+rVV10": 1.69, "HSE06-D3(BJ)": 2.12}, "band_edges_from_the_vacuum_eV": {"r²SCAN+rVV10": {"highest_filled": -5.24, "lowest_empty": -3.56}, "HSE06-D3(BJ)": {"highest_filled": -5.49, "lowest_empty": -3.37}}, "dipole_e_Å": 0.04}, {"state": "the arriving gas", "is": "a molecule of HfC₁₁H₂₃N₃", "lengths_Å": {"Hf81–N102": 2.05}, "bonded_neighbours_Å": {"Hf81": "N111 2.04, N93 2.04, N102 2.05, C85 2.51, C84 2.53, C86 2.54, C82 2.56, C83 2.56", "N102": "C101 1.45, C103 1.45, Hf81 2.05"}, "loewdin_charges_e": {"Hf81": 1.3, "N102": -0.42, "mean of all atoms": 0.04}, "homo_lumo_gap_eV": {"r²SCAN+rVV10": 3.83, "HSE06-D3(BJ)": 4.6}}, {"state": "the adsorbed complex", "is": "a minimum off the path, the lowest that was found with the gas whole, which may lie at another site", "energy_eV": -0.66, "lengths_Å": {"Hf81–N102": 2.04, "N93–H79": 2.53, "H95–Si55": 2.98}, "bonded_neighbours_Å": {"Si55": "H79 1.49, Si42 2.35, Si47 2.36, Si54 2.41", "H79": "Si55 1.49", "Hf81": "N102 2.04, N111 2.05, N93 2.06, C84 2.50, C85 2.51, C83 2.53, C86 2.55, C82 2.56", "N93": "C92 1.44, C94 1.46, Hf81 2.06", "H95": "C92 1.10", "N102": "C101 1.44, C103 1.45, Hf81 2.04"}, "loewdin_charges_e": {"Si55": 0.14, "H79": -0.05, "Hf81": 1.3, "N93": -0.41, "H95": 0.14, "N102": -0.41, "mean of all atoms": 0.04}, "gap_eV": {"r²SCAN+rVV10": 1.31, "HSE06-D3(BJ)": 2.03}, "dipole_e_Å": 0.2}, {"state": "the path's start", "is": "a minimum", "energy_eV": -0.59, "lengths_Å": {"Si55–N102": 3.98, "Hf81–H79": 3.34, "Si55–H79": 1.5, "Hf81–N102": 2.05}}, {"state": "saddle 1", "is": "a saddle", "energy_eV": 0.57, "lengths_Å": {"Si55–N102": 2.05, "Hf81–H79": 2.45, "Si55–H79": 1.56, "Hf81–N102": 2.22}, "angles_deg": {"H79–Si55–N102": 77, "Hf81–N102–Si55": 106, "Si55–H79–Hf81": 115, "N102–Hf81–H79": 58}, "imaginary_wavenumber_per_cm": 30, "bonded_neighbours_Å": {"Si55": "H79 1.56, N102 2.05, Si42 2.46, Si54 2.46, Si47 2.50", "H79": "Si55 1.56", "Hf81": "N111 2.03, N93 2.05, N102 2.22, C82 2.52, C83 2.53, C86 2.54, C84 2.55, C85 2.56, C103 2.85", "N102": "C101 1.48, C103 1.49, Si55 2.05, Hf81 2.22"}, "loewdin_charges_e": {"Si55": 0.37, "H79": -0.17, "Hf81": 1.34, "N102": -0.43, "mean of all atoms": 0.04}, "gap_eV": {"r²SCAN+rVV10": 1.45, "HSE06-D3(BJ)": 1.86}, "dipole_e_Å": 0.83}, {"state": "intermediate 1", "is": "a minimum", "energy_eV": -0.09, "lengths_Å": {"Si55–N102": 1.87, "Hf81–H79": 2.11, "Si55–H79": 1.71, "Hf81–N102": 2.39}}, {"state": "saddle 2", "is": "a saddle", "energy_eV": 0.13, "lengths_Å": {"Si55–N102": 1.79, "Hf81–H79": 1.92, "Si55–H79": 2.6, "Hf81–N102": 2.93}, "angles_deg": {"H79–Si55–N102": 66, "Hf81–N102–Si55": 111, "Si55–H79–Hf81": 121, "N102–Hf81–H79": 57}, "imaginary_wavenumber_per_cm": 25, "bonded_neighbours_Å": {"Si55": "N102 1.79, Si47 2.38, Si42 2.39, Si54 2.41", "H79": "Hf81 1.92", "Hf81": "H79 1.92, N111 2.01, N93 2.09, C83 2.48, C84 2.48, C82 2.49, C85 2.52, C86 2.52, C112 2.75", "N102": "C103 1.47, C101 1.47, Si55 1.79"}, "loewdin_charges_e": {"Si55": 0.47, "H79": -0.33, "Hf81": 1.22, "N102": -0.43, "mean of all atoms": 0.04}, "gap_eV": {"r²SCAN+rVV10": 1.44, "HSE06-D3(BJ)": 2.05}, "dipole_e_Å": 0.38}, {"state": "the path's end", "is": "a minimum", "energy_eV": -0.25, "lengths_Å": {"Si55–N102": 1.73, "Hf81–H79": 1.86, "Si55–H79": 3.94, "Hf81–N102": 4.39}, "bonded_neighbours_Å": {"Si55": "N102 1.73, Si47 2.38, Si42 2.38, Si54 2.41", "H79": "Hf81 1.86", "Hf81": "H79 1.86, N111 2.01, N93 2.03, C83 2.48, C82 2.49, C84 2.50, C85 2.55, C86 2.55, C112 2.76", "N102": "C103 1.45, C101 1.45, Si55 1.73"}, "loewdin_charges_e": {"Si55": 0.5, "H79": -0.33, "Hf81": 1.18, "N102": -0.44, "mean of all atoms": 0.04}, "gap_eV": {"r²SCAN+rVV10": 1.54, "HSE06-D3(BJ)": 2.01}, "dipole_e_Å": 0.44}, {"state": "the surface after the step", "is": "a minimum", "lengths_Å": {"Si55–N102": 1.73}, "bonded_neighbours_Å": {"Si55": "N102 1.73, Si47 2.36, Si42 2.39, Si54 2.41", "N102": "C103 1.45, C101 1.45, Si55 1.73"}, "loewdin_charges_e": {"Si55": 0.5, "N102": -0.44, "mean of all atoms": 0.04}, "gap_eV": {"r²SCAN+rVV10": 1.59, "HSE06-D3(BJ)": 2.05}, "band_edges_from_the_vacuum_eV": {"r²SCAN+rVV10": {"highest_filled": -4.88, "lowest_empty": -3.29}, "HSE06-D3(BJ)": {"highest_filled": -5.16, "lowest_empty": -3.11}}, "dipole_e_Å": 0.23}, {"state": "the leaving gas", "is": "a molecule of HfC₉H₁₈N₂", "lengths_Å": {"Hf81–H79": 1.86}, "stiff_vibrations_per_cm": [1650], "bonded_neighbours_Å": {"H79": "Hf81 1.86", "Hf81": "H79 1.86, N111 2.01, N93 2.03, C83 2.48, C82 2.49, C84 2.50, C85 2.54, C86 2.55, C112 2.79"}, "loewdin_charges_e": {"H79": -0.32, "Hf81": 1.19, "mean of all atoms": 0.04}, "homo_lumo_gap_eV": {"r²SCAN+rVV10": 4.07, "HSE06-D3(BJ)": 4.93}}]}, "structures": {"about": "Positions in Å of the reacting groups and the atoms that hold them, with the vacuum along +z. The slab is periodic in its plane, so two bonded atoms may be printed a cell apart. The minima and saddles are r²SCAN+rVV10's.", "the path's start": "Si42 6.87 9.44 13.74; Si47 9.59 12.16 13.74; Si54 10.36 8.66 14.95; Si55 8.66 10.37 14.97; H79 8.31 10.74 16.37; Hf81 8.47 11.26 19.66; C82 10.73 11.57 20.72; C83 10.59 10.17 20.54; C84 10.59 9.91 19.15; C85 10.75 11.13 18.47; C86 10.83 12.16 19.44; H87 10.75 12.09 21.66; H88 10.47 9.44 21.33; H89 10.52 8.94 18.69; H90 10.79 11.26 17.40; H91 10.93 13.22 19.23; C92 6.57 10.31 21.99; N93 7.47 11.29 21.44; C94 7.77 12.34 22.40; H95 6.99 9.83 22.89; H96 5.62 10.77 22.30; H97 6.35 9.53 21.26; H98 8.41 13.10 21.95; H99 6.85 12.84 22.73; H100 8.28 11.95 23.29; C101 7.70 8.45 18.29; N102 7.41 9.80 18.70; C103 6.09 10.21 18.23; H104 8.58 8.06 18.79; H105 6.86 7.78 18.51; H106 7.87 8.38 17.20; H107 5.83 11.20 18.61; H108 6.05 10.26 17.13; H109 5.32 9.51 18.55; C110 8.39 13.68 17.70; N111 7.82 13.04 18.87; C112 6.72 13.83 19.38; H113 8.82 14.67 17.94; H114 9.17 13.08 17.26; H115 7.62 13.85 16.92; H116 6.28 13.36 20.26; H117 5.92 13.95 18.63; H118 7.05 14.85 19.65", "saddle 1": "Si42 6.89 9.49 13.88; Si47 9.53 12.03 13.74; Si54 10.37 8.69 15.03; Si55 8.62 10.38 15.39; H79 8.86 11.58 16.36; Hf81 8.62 11.06 18.73; C82 10.65 11.58 20.12; C83 10.50 10.17 20.17; C84 10.75 9.67 18.88; C85 11.06 10.76 18.03; C86 10.99 11.94 18.80; H87 10.53 12.26 20.95; H88 10.23 9.59 21.04; H89 10.72 8.63 18.58; H90 11.30 10.70 16.99; H91 11.18 12.94 18.44; C92 6.55 9.30 20.53; N93 7.43 10.43 20.28; C94 7.64 11.16 21.51; H95 7.00 8.58 21.22; H96 5.61 9.64 20.98; H97 6.30 8.77 19.61; H98 8.23 12.07 21.35; H99 6.68 11.48 21.95; H100 8.16 10.55 22.27; C101 7.85 8.36 17.59; N102 7.75 9.76 17.15; C103 6.37 10.31 17.15; H104 8.21 8.28 18.62; H105 6.90 7.83 17.53; H106 8.57 7.83 16.96; H107 5.95 10.37 18.16; H108 6.39 11.33 16.75; H109 5.70 9.71 16.54; C110 8.37 14.00 17.78; N111 7.83 12.92 18.58; C112 6.62 13.38 19.25; H113 8.61 14.89 18.40; H114 9.28 13.70 17.26; H115 7.65 14.32 17.02; H116 6.14 12.57 19.80; H117 5.90 13.77 18.51; H118 6.83 14.20 19.95", "saddle 2": "Si42 6.91 9.45 13.72; Si47 9.58 12.15 13.83; Si54 10.39 8.64 14.97; Si55 8.68 10.34 15.07; H79 10.38 11.01 16.91; Hf81 9.80 11.86 18.53; C82 11.47 12.66 20.20; C83 10.89 11.49 20.73; C84 11.27 10.40 19.91; C85 12.11 10.90 18.88; C86 12.23 12.30 19.05; H87 11.35 13.65 20.60; H88 10.25 11.43 21.60; H89 10.99 9.37 20.04; H90 12.55 10.32 18.09; H91 12.77 12.97 18.41; C92 7.89 10.40 20.58; N93 8.08 11.50 19.66; C94 7.14 12.55 20.00; H95 8.00 10.71 21.63; H96 6.88 9.97 20.49; H97 8.60 9.59 20.39; H98 7.23 13.40 19.33; H99 6.10 12.19 19.94; H100 7.29 12.92 21.03; C101 8.06 9.28 17.48; N102 7.95 10.52 16.70; C103 6.57 11.02 16.69; H104 9.10 9.14 17.81; H105 7.42 9.36 18.36; H106 7.77 8.39 16.92; H107 6.31 11.35 17.70; H108 6.49 11.87 16.02; H109 5.84 10.27 16.37; C110 10.27 15.10 18.25; N111 9.65 13.82 18.09; C112 8.54 13.88 17.16; H113 9.58 15.83 18.69; H114 11.15 15.03 18.90; H115 10.60 15.50 17.28; H116 8.09 12.88 17.02; H117 8.87 14.22 16.16; H118 7.74 14.55 17.49", "the path's end": "Si42 6.90 9.45 13.71; Si47 9.58 12.15 13.79; Si54 10.40 8.63 14.96; Si55 8.68 10.32 15.03; H79 11.12 11.45 17.90; Hf81 11.02 12.82 19.16; C82 12.67 14.30 20.29; C83 12.71 13.05 20.96; C84 13.24 12.10 20.06; C85 13.54 12.76 18.84; C86 13.20 14.12 18.99; H87 12.30 15.23 20.70; H88 12.37 12.86 21.96; H89 13.38 11.05 20.25; H90 13.95 12.30 17.95; H91 13.29 14.88 18.22; C92 9.97 10.84 21.18; N93 9.64 12.05 20.45; C94 8.36 12.58 20.85; H95 10.01 11.02 22.26; H96 9.22 10.05 21.00; H97 10.94 10.44 20.86; H98 8.13 13.51 20.32; H99 7.55 11.86 20.65; H100 8.33 12.79 21.93; C101 8.29 9.81 17.76; N102 8.12 10.70 16.62; C103 6.90 11.47 16.68; H104 9.26 9.31 17.70; H105 8.29 10.40 18.69; H106 7.50 9.06 17.83; H107 6.80 11.97 17.65; H108 6.91 12.25 15.91; H109 5.99 10.86 16.52; C110 10.37 15.83 18.07; N111 10.13 14.45 18.36; C112 8.95 13.93 17.70; H113 9.51 16.46 18.36; H114 11.25 16.19 18.60; H115 10.53 15.99 16.99; H116 8.87 12.84 17.84; H117 8.98 14.09 16.61; H118 8.02 14.39 18.08"}, "notes_on_the_results": {"doubts": ["Another proposed path, which might be lower, came to nothing in DFT. The path has a hump, at which no saddle was found."]}, "run_times": ["search for the step's paths with the learned potential PET-MAD and D3(BJ) (118 atoms): 4,942 s on 16 vCPUs (AMD EPYC).", "first guesses at the step's saddles with the learned potential PET-MAD and D3(BJ) (118 atoms): 516 s on 16 vCPUs (AMD EPYC).", "searches for saddles and their ends with a learned potential, and not DFT, 2 runs (118 atoms): 13 to 514 s each on one shared H100.", "relaxations with a learned potential, and not DFT, 2 runs (88 to 118 atoms): 20 to 31 s each on one shared H100.", "checks of the proposed structures with the learned potential PET-MAD and D3(BJ), 2 runs (118 atoms): 39 to 164 s each on 8 vCPUs (AMD EPYC, Intel Xeon).", "r²SCAN+rVV10 relaxation in our DFT code, with the learned potential PET-MAD choosing the steps, 9 runs (80 to 118 atoms): 33 to 119 s each on 16 vCPUs (AMD EPYC, Intel Xeon).", "r²SCAN+rVV10 single point in our DFT code, with a search for lower electronic states, 14 runs (80 to 118 atoms): 61 to 173 s each on 16 vCPUs (AMD EPYC, Intel Xeon).", "r²SCAN+rVV10 relaxation of a molecule in our DFT code, with the learned potential PET-MAD choosing the steps, 2 runs (30 to 38 atoms): 90 to 113 s each on 16 vCPUs (AMD EPYC, Intel Xeon).", "r²SCAN+rVV10 single point of a molecule in our DFT code, with a search for lower electronic states, 2 runs (30 to 38 atoms): 42 to 62 s each on 16 vCPUs (AMD EPYC).", "r²SCAN+rVV10 search for saddles and their ends in our DFT code, with the learned potential PET-MAD choosing the steps (118 atoms): 4,079 s on 16 vCPUs (AMD EPYC).", "search for the lowest product with the learned potential PET-MAD and D3(BJ) (118 atoms): 346 s on 16 vCPUs (Intel Xeon).", "rev-vdW-DF2 single point of a molecule in our DFT code, with a search for lower electronic states, 2 runs (30 to 38 atoms): 29 to 38 s each on 16 vCPUs (AMD EPYC).", "RPBE single point of a molecule in our DFT code, with a search for lower electronic states, 2 runs (30 to 38 atoms): 16 to 21 s each on 16 vCPUs (AMD EPYC).", "HSE06-D3(BJ) single point of a molecule in our DFT code, with a search for lower electronic states, 2 runs (30 to 38 atoms): 14 to 16 s each on one H200.", "ωB97M-V single point of a molecule in our DFT code, with a search for lower electronic states, 2 runs (30 to 38 atoms): 19 to 42 s each on one H200.", "rev-vdW-DF2 single point in our DFT code, with a search for lower electronic states (80 atoms): 32 s on 16 vCPUs (AMD EPYC).", "RPBE single point in our DFT code, with a search for lower electronic states (80 atoms): 24 s on 16 vCPUs (AMD EPYC).", "HSE06-D3(BJ) single point in our DFT code, with a search for lower electronic states (80 atoms): 20 s on one H200.", "ωB97M-V single point in our DFT code, with a search for lower electronic states (80 atoms): 43 s on one H200.", "rev-vdW-DF2 single points on 5 structures in our DFT code, with a search for lower electronic states (118 atoms): 799 s on 16 vCPUs (Intel Xeon).", "RPBE single points on 5 structures in our DFT code, with a search for lower electronic states (118 atoms): 381 s on 16 vCPUs (AMD EPYC).", "HSE06-D3(BJ) single points on 5 structures in our DFT code, with a search for lower electronic states (118 atoms): 87 s on one H200.", "ωB97M-V single points on 5 structures in our DFT code, with a search for lower electronic states (118 atoms): 219 s on one H200.", "r²SCAN+rVV10 force constants by finite differences in our DFT code, 8 runs (30 to 118 atoms): 96 to 1,272 s each on 16 vCPUs (AMD EPYC, Intel Xeon)."]}